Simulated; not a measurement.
{"formula": "Zr3Zn4Al2", "space_group": "C2/m", "property": "optical response and colour of a metal", "method": {"name": "r²SCAN", "program": "dft", "known_error": "In our tests on 21 metals, its reflectance near 633 nm missed the measured one by 4 percentage points in the median, but by 19 to 28 in copper, TiN and AuAl₂, and in an earlier test by 38 in VN."}, "notes": ["The spectrum is that of independent particles, without local fields or spin–orbit coupling. The free electrons' damping isn't calculated, but taken as 0.1 eV. The transitions between bands are smeared by 0.1 eV, and their lifetimes, which would smooth peaks and dips, are left out.", "A reflectance is a flat surface's at normal incidence, and the colour is that of its mirror reflection in daylight. They and ε are means over polarisations. The film is free-standing and has that mean ε, and the sunlight is AM1.5G. The sphere is far smaller than the wavelength, and a value for a range is a mean over photon energy. The dip is the lowest clear local minimum from 390 to 750 nm, and its place is only rough.", "The lowest plasmon is taken as the first energy at which ε₁ rises through zero with an ε₂ under 2, or under 5 if that zero is sharp. The strongest peak of energy loss can lie far higher. Over 8 eV ε₁ often grazes zero, so the plasmon can be many eV wide, and another zero could have counted. Its energy hasn't been tested against measurement."], "values": {"unscreened_plasma_energy_of_free_electrons_eV": 3.63, "least_unscreened_plasma_energy_over_polarisations_eV": 2.94, "polarisation_of_plasmon_and_onset": "in the direction in which the crystal conducts best", "lowest_plasmon_eV": 15.67, "interband_onset_eV": null, "reflectance_percent": {"450 nm": 41, "550 nm": 47, "633 nm": 50, "650 nm": 50}, "permittivity_at_633_nm": {"ε1": 3.0, "ε2": 18}, "dip_in_reflectance": {"wavelength_nm": 400, "reflectance_percent": 40}, "interband_ε2": {"0.5 eV": 24, "0.75 eV": 25, "1 eV": 26, "1.25 eV": 23, "1.5 eV": 20, "2 eV": 17, "3 eV": 12, "5 eV": 12}, "colour_CIELAB": {"L*": 74, "a*": 1, "b*": 6, "C*": 6}, "sunlight_absorbed_by_an_opaque_piece_percent": 49, "daylight_through_a_10_nm_film_percent": 29, "width_of_hyperbolic_range_eV": 0.0, "absorption_of_a_small_sphere_in_water_um2_per_um3": {"400 to 700 nm": 15, "700 to 1350 nm": 5.6}, "mean_interband_ε2_from_800_to_2500_nm": 24}, "structure": {"cell": {"a": 9.88, "b": 4.302, "c": 8.132, "beta": 115.59}, "sites": [["Zr", "2a", 0, 0, 0], ["Zr", "4i", 0.3345, 0, 0.3317], ["Zn", "4i", 0.0586, 0, 0.3939], ["Zn", "4i", 0.2803, 0, 0.9494], ["Al", "4i", 0.388, 0, 0.7222]], "relaxed_in": "r²SCAN", "starting_structure": "a calculated one from the Alexandria database"}, "ground_state": {"method": "r²SCAN", "program": "dft", "energy_above_hull_meV_per_atom": 12, "magnetic_order": "none"}, "notes_on_the_results": {"notes": ["The free electrons' plasma energy is 3.63 eV (4.7 at 51° from a, 3.0 at 25° from c and 2.9 along b). The plasmon is given for light polarised in the direction in which the crystal conducts best. That polarisation's ε₁ first rises through zero at 1.23 eV, but with an ε₂ of 26 that is too damped to count as a plasmon. The lowest zero that is sharp, or has little loss, is the plasmon at 15.67 eV.", "Up to 8 eV, the mean ε₂ of the transitions between bands has a local peak of 18 at 4.4 eV. For light polarised in the direction in which the crystal conducts best, the ε₂ of the transitions between bands is already over 1 at 0.3 eV, the lowest energy that is looked at, so no onset is given. A clear window, in which it stays under 1 just above the plasmon, is looked for only where the plasmon lies under 5 eV.", "At 633 nm, by axis, ε is −2.4 + 18i at 50° from a, 5.7 + 18i at 24° from c and 5.9 + 17i along b. Depending on the polarisation, the reflectance runs from 47 to 55%, a contrast of 8 points.", "The absorption of a small sphere of it in water has no strong, clear peak between 0.5 and 5 eV, but rises to 46 μm² per μm³ by 5 eV. The sphere's plasmon needs ε₁ near −3.5 and a small ε₂.", "From 1.77 eV to 2.44 eV, ε₁ is negative for one polarisation and positive for another, and that is the widest of several such stretches. But to count as hyperbolic it has to be larger in size than ε₂ in both, and no such range is 0.05 eV wide. Within that stretch it comes nearest at 2.12 eV, where ε is −2.3 + 16i at 49° from a and 5.3 + 17i along b."]}, "run_times": {"this_property": ["r²SCAN single point with independent-particle optics (9 atoms, 400 k-points, 200-point k-mesh for the optics, 108 bands, k·p interpolation between the k-points): 1.8 min on 4 vCPUs (AMD EPYC)."]}}